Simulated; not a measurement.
{"material": "amorphous Al₀.₈Sn₀.₂O₁.₆ on GaN", "family": "amorphous insulators on GaN and silicon carbide", "design": {"channel": "GaN", "host": "Al", "guest": "Sn", "share": 0.2, "nitrogen": 0}, "what": "one periodic stack of amorphous Al₀.₈Sn₀.₂O₁.₆ and GaN(0001), with two interfaces", "formula": "Al40Ga120Sn10H18N120O89", "method": "Quenched from the melt with the learned potential PET-MAD, and partly relaxed in r²SCAN with the channel's inner planes held. The barriers use this stack's line-up, HSE06 edges for the channel, and dielectric-dependent PBE0 edges for the vibrating glass. The channel is two mirrored halves, whose backs are capped with hydrogen and face each other across a gap.", "check_against_measurements": {"summary": "Barriers for holes were compared with 18 photoemission values from three groups, mostly of simple oxides on GaN. A change of insulator within one group's values was 0.63 eV off, against 1.03 eV for predicting no change, but among the metal oxides alone it was hardly better than predicting no change. Barriers for electrons failed the same check (1.6 eV off, no better than no change), and oxynitrides, the interface's own dipole and the other properties are unchecked.", "properties": {"barrier for holes": {"bar": "missed, with an error in a change of 0.63 eV, where 0.5 was allowed and predicting no change gives 1.03", "least_change_taken_as_resolved": "0.65 eV"}}, "failed": {"barrier for electrons": "an error in a change of 1.63 eV, against a bar of 0.50 and 1.60 for predicting no change"}}, "known_limit": "Against 12 measured cases on GaN and SiC, ten of this method's conduction edges were within about 0.8 eV, as often high as low. MgO's was about 3 eV too low, and that of an oxide of Al and Ti 1.5 eV too high. So a change in the barrier for electrons between insulators was no better than predicting none.", "caveats": ["By our own rule, a cell is partly crystallised if its cations' strongest Bragg peak is over half a perfect crystal's. Glassy ones have 0.15 to 0.4 of it, and some lie between.", "The hybrid's gaps of these glasses can miss those of real films by about 2 eV either way. Silica's is 9.9 eV against a measured 8.9 (Afanas'ev and Stesmans, 2000), and MgO's barriers on GaN are 2.3 eV for holes and 0.1 for electrons, against a measured 1.2 and 2.8 (Supardan and colleagues, 2019)."], "against_photoemission": "This very pair wasn't compared. In the check's Al₂O₃ on GaN, the insulator's conduction edge over the channel's valence edge is 0.13 eV above the median of 3 series of measurements (whose values span 0.8 eV), and the barrier for holes is within 0.1 eV of the median of 2 series of measurements (whose values span 0.8 eV). This design may miss by another amount.", "quench_ps": 13.8, "partly_crystallised": false, "strongest_bragg_peak_of_the_cations": 0.293, "barriers_ev": {"electrons": 0.279, "holes": 2.054}, "r2scan_gap_at_one_k_point_ev": 1.339, "largest_force_left_ev_angstrom": 0.133, "structure_from_learned_potential": {"lattice_angstrom": [[9.567, 5.524, 0.0], [-9.567, 5.524, 0.0], [0.0, 0.0, 46.222]], "sites_fractional": [["Ga", 0.0108, 0.5047, 0.6066], ["Ga", 0.1618, 0.8221, 0.6086], ["Ga", 0.0078, 0.9974, 0.6069], ["Ga", 0.1653, 0.3282, 0.6066], ["Ga", 0.3365, 0.6653, 0.6058], ["Ga", 0.3392, 0.1689, 0.6089], ["Ga", 0.5038, 0.5002, 0.6093], ["Ga", 0.6726, 0.8365, 0.6054], ["Ga", 0.4934, 0.9993, 0.6111], ["Ga", 0.6778, 0.3347, 0.6057], ["Ga", 0.8377, 0.6686, 0.6084], ["Ga", 0.8324, 0.1606, 0.6058], ["N", 0.1743, 0.6642, 0.5909], ["N", 0.3285, 0.9966, 0.5949], ["N", 0.1728, 0.1664, 0.5932], ["N", 0.3348, 0.4953, 0.5939], ["N", 0.503, 0.8376, 0.5941], ["N", 0.5079, 0.3359, 0.5941], ["N", 0.6694, 0.6661, 0.5937], ["N", 0.8401, 0.999, 0.5926], ["N", 0.6639, 0.1597, 0.5937], ["N", 0.8425, 0.5048, 0.5936], ["N", 0.0004, 0.8284, 0.5924], ["N", 0.9987, 0.3288, 0.5927], ["Ga", 0.1675, 0.6666, 0.5501], ["Ga", 0.3323, 0.9991, 0.5522], ["Ga", 0.1678, 0.1664, 0.5511], ["Ga", 0.3336, 0.4993, 0.5513], ["Ga", 0.5, 0.8348, 0.5515], ["Ga", 0.5004, 0.3338, 0.5516], ["Ga", 0.6672, 0.666, 0.5513], ["Ga", 0.8348, 0.9999, 0.5506], ["Ga", 0.6654, 0.1646, 0.5512], ["Ga", 0.8352, 0.5016, 0.5511], ["Ga", 0.0001, 0.8321, 0.551], ["Ga", 0.0, 0.333, 0.5509], ["N", 0.0, 0.5, 0.537], ["N", 0.1667, 0.8333, 0.537], ["N", 0.0, 0.0, 0.537], ["N", 0.1667, 0.3333, 0.537], ["N", 0.3333, 0.6667, 0.537], ["N", 0.3333, 0.1667, 0.537], ["N", 0.5, 0.5, 0.537], ["N", 0.6667, 0.8333, 0.537], ["N", 0.5, 0.0, 0.537], ["N", 0.6667, 0.3333, 0.537], ["N", 0.8333, 0.6667, 0.537], ["N", 0.8333, 0.1667, 0.537], ["Ga", 0.0, 0.5, 0.4946], ["Ga", 0.1667, 0.8333, 0.4946], ["Ga", 0.0, 0.0, 0.4946], ["Ga", 0.1667, 0.3333, 0.4946], ["Ga", 0.3333, 0.6667, 0.4946], ["Ga", 0.3333, 0.1667, 0.4946], ["Ga", 0.5, 0.5, 0.4946], ["Ga", 0.6667, 0.8333, 0.4946], ["Ga", 0.5, 0.0, 0.4946], ["Ga", 0.6667, 0.3333, 0.4946], ["Ga", 0.8333, 0.6667, 0.4946], ["Ga", 0.8333, 0.1667, 0.4946], ["N", 0.1667, 0.6667, 0.4808], ["N", 0.3333, 1.0, 0.4808], ["N", 0.1667, 0.1667, 0.4808], ["N", 0.3333, 0.5, 0.4808], ["N", 0.5, 0.8333, 0.4808], ["N", 0.5, 0.3333, 0.4808], ["N", 0.6667, 0.6667, 0.4808], ["N", 0.8333, 1.0, 0.4808], ["N", 0.6667, 0.1667, 0.4808], ["N", 0.8333, 0.5, 0.4808], ["N", 0.0, 0.8333, 0.4808], ["N", 1.0, 0.3333, 0.4808], ["Ga", 0.1667, 0.6667, 0.4385], ["Ga", 0.3333, 1.0, 0.4385], ["Ga", 0.1667, 0.1667, 0.4385], ["Ga", 0.3333, 0.5, 0.4385], ["Ga", 0.5, 0.8333, 0.4385], ["Ga", 0.5, 0.3333, 0.4385], ["Ga", 0.6667, 0.6667, 0.4385], ["Ga", 0.8333, 1.0, 0.4385], ["Ga", 0.6667, 0.1667, 0.4385], ["Ga", 0.8333, 0.5, 0.4385], ["Ga", 0.0, 0.8333, 0.4385], ["Ga", 1.0, 0.3333, 0.4385], ["N", 0.0, 0.5, 0.4246], ["N", 0.1667, 0.8333, 0.4246], ["N", 0.0, 0.0, 0.4246], ["N", 0.1667, 0.3333, 0.4246], ["N", 0.3333, 0.6667, 0.4246], ["N", 0.3333, 0.1667, 0.4246], ["N", 0.5, 0.5, 0.4246], ["N", 0.6667, 0.8333, 0.4246], ["N", 0.5, 0.0, 0.4246], ["N", 0.6667, 0.3333, 0.4246], ["N", 0.8333, 0.6667, 0.4246], ["N", 0.8333, 0.1667, 0.4246], ["Ga", 0.0, 0.5, 0.3823], ["Ga", 0.1667, 0.8333, 0.3823], ["Ga", 0.0, 0.0, 0.3823], ["Ga", 0.1667, 0.3333, 0.3823], ["Ga", 0.3333, 0.6667, 0.3823], ["Ga", 0.3333, 0.1667, 0.3823], ["Ga", 0.5, 0.5, 0.3823], ["Ga", 0.6667, 0.8333, 0.3823], ["Ga", 0.5, 0.0, 0.3823], ["Ga", 0.6667, 0.3333, 0.3823], ["Ga", 0.8333, 0.6667, 0.3823], ["Ga", 0.8333, 0.1667, 0.3823], ["N", 0.1667, 0.6667, 0.3684], ["N", 0.3333, 1.0, 0.3684], ["N", 0.1667, 0.1667, 0.3684], ["N", 0.3333, 0.5, 0.3684], ["N", 0.5, 0.8333, 0.3684], ["N", 0.5, 0.3333, 0.3684], ["N", 0.6667, 0.6667, 0.3684], ["N", 0.8333, 1.0, 0.3684], ["N", 0.6667, 0.1667, 0.3684], ["N", 0.8333, 0.5, 0.3684], ["N", 0.0, 0.8333, 0.3684], ["N", 1.0, 0.3333, 0.3684], ["H", 0.3333, 1.0, 0.3463], ["H", 0.1667, 0.1667, 0.3463], ["H", 0.3333, 0.5, 0.3463], ["H", 0.5, 0.8333, 0.3463], ["H", 0.6667, 0.6667, 0.3463], ["H", 0.6667, 0.1667, 0.3463], ["H", 0.8333, 0.5, 0.3463], ["H", 0.0, 0.8333, 0.3463], ["H", 1.0, 0.3333, 0.3463], ["Ga", 0.9982, 0.4958, 0.9998], ["Ga", 0.1623, 0.8312, 0.0011], ["Ga", 0.9978, 0.994, 0.001], ["Ga", 0.1674, 0.3322, 0.9972], ["Ga", 0.3343, 0.6672, 0.0028], ["Ga", 0.3343, 0.1674, 0.0005], ["Ga", 0.4994, 0.51, 0.9995], ["Ga", 0.6671, 0.8361, 0.0015], ["Ga", 0.4956, 0.9948, 0.0006], ["Ga", 0.667, 0.3309, 0.0006], ["Ga", 0.8238, 0.6548, 0.9977], ["Ga", 0.8367, 0.1685, 0.9998], ["N", 0.1637, 0.6647, 0.0138], ["N", 0.3297, 0.9992, 0.0145], ["N", 0.1654, 0.1642, 0.0128], ["N", 0.3302, 0.4977, 0.0142], ["N", 0.502, 0.8354, 0.0158], ["N", 0.5012, 0.339, 0.0127], ["N", 0.6687, 0.6695, 0.0141], ["N", 0.8351, 1.0, 0.0147], ["N", 0.665, 0.1627, 0.0136], ["N", 0.8325, 0.496, 0.0141], ["N", 0.9922, 0.8236, 0.0132], ["N", 0.0046, 0.3338, 0.0137], ["Ga", 0.1658, 0.666, 0.0562], ["Ga", 0.3331, 0.0, 0.0564], ["Ga", 0.1665, 0.167, 0.0556], ["Ga", 0.3327, 0.4988, 0.0561], ["Ga", 0.5009, 0.8342, 0.0571], ["Ga", 0.5006, 0.3348, 0.0556], ["Ga", 0.6675, 0.667, 0.056], ["Ga", 0.8335, 0.0002, 0.0564], ["Ga", 0.6668, 0.1659, 0.0559], ["Ga", 0.8336, 0.5, 0.056], ["Ga", 0.9982, 0.8313, 0.0558], ["Ga", 0.0013, 0.3335, 0.0557], ["N", 0.0, 0.5, 0.07], ["N", 0.1667, 0.8333, 0.07], ["N", 0.0, 0.0, 0.07], ["N", 0.1667, 0.3333, 0.07], ["N", 0.3333, 0.6667, 0.07], ["N", 0.3333, 0.1667, 0.07], ["N", 0.5, 0.5, 0.07], ["N", 0.6667, 0.8333, 0.07], ["N", 0.5, 0.0, 0.07], ["N", 0.6667, 0.3333, 0.07], ["N", 0.8333, 0.6667, 0.07], ["N", 0.8333, 0.1667, 0.07], ["Ga", 0.0, 0.5, 0.1124], ["Ga", 0.1667, 0.8333, 0.1124], ["Ga", 0.0, 0.0, 0.1124], ["Ga", 0.1667, 0.3333, 0.1124], ["Ga", 0.3333, 0.6667, 0.1124], ["Ga", 0.3333, 0.1667, 0.1124], ["Ga", 0.5, 0.5, 0.1124], ["Ga", 0.6667, 0.8333, 0.1124], ["Ga", 0.5, 0.0, 0.1124], ["Ga", 0.6667, 0.3333, 0.1124], ["Ga", 0.8333, 0.6667, 0.1124], ["Ga", 0.8333, 0.1667, 0.1124], ["N", 0.1667, 0.6667, 0.1262], ["N", 0.3333, 1.0, 0.1262], ["N", 0.1667, 0.1667, 0.1262], ["N", 0.3333, 0.5, 0.1262], ["N", 0.5, 0.8333, 0.1262], ["N", 0.5, 0.3333, 0.1262], ["N", 0.6667, 0.6667, 0.1262], ["N", 0.8333, 1.0, 0.1262], ["N", 0.6667, 0.1667, 0.1262], ["N", 0.8333, 0.5, 0.1262], ["N", 0.0, 0.8333, 0.1262], ["N", 1.0, 0.3333, 0.1262], ["Ga", 0.1667, 0.6667, 0.1686], ["Ga", 0.3333, 1.0, 0.1686], ["Ga", 0.1667, 0.1667, 0.1686], ["Ga", 0.3333, 0.5, 0.1686], ["Ga", 0.5, 0.8333, 0.1686], ["Ga", 0.5, 0.3333, 0.1686], ["Ga", 0.6667, 0.6667, 0.1686], ["Ga", 0.8333, 1.0, 0.1686], ["Ga", 0.6667, 0.1667, 0.1686], ["Ga", 0.8333, 0.5, 0.1686], ["Ga", 0.0, 0.8333, 0.1686], ["Ga", 1.0, 0.3333, 0.1686], ["N", 0.0, 0.5, 0.1824], ["N", 0.1667, 0.8333, 0.1824], ["N", 0.0, 0.0, 0.1824], ["N", 0.1667, 0.3333, 0.1824], ["N", 0.3333, 0.6667, 0.1824], ["N", 0.3333, 0.1667, 0.1824], ["N", 0.5, 0.5, 0.1824], ["N", 0.6667, 0.8333, 0.1824], ["N", 0.5, 0.0, 0.1824], ["N", 0.6667, 0.3333, 0.1824], ["N", 0.8333, 0.6667, 0.1824], ["N", 0.8333, 0.1667, 0.1824], ["Ga", 0.0, 0.5, 0.2248], ["Ga", 0.1667, 0.8333, 0.2248], ["Ga", 0.0, 0.0, 0.2248], ["Ga", 0.1667, 0.3333, 0.2248], ["Ga", 0.3333, 0.6667, 0.2248], ["Ga", 0.3333, 0.1667, 0.2248], ["Ga", 0.5, 0.5, 0.2248], ["Ga", 0.6667, 0.8333, 0.2248], ["Ga", 0.5, 0.0, 0.2248], ["Ga", 0.6667, 0.3333, 0.2248], ["Ga", 0.8333, 0.6667, 0.2248], ["Ga", 0.8333, 0.1667, 0.2248], ["N", 0.1667, 0.6667, 0.2386], ["N", 0.3333, 1.0, 0.2386], ["N", 0.1667, 0.1667, 0.2386], ["N", 0.3333, 0.5, 0.2386], ["N", 0.5, 0.8333, 0.2386], ["N", 0.5, 0.3333, 0.2386], ["N", 0.6667, 0.6667, 0.2386], ["N", 0.8333, 1.0, 0.2386], ["N", 0.6667, 0.1667, 0.2386], ["N", 0.8333, 0.5, 0.2386], ["N", 0.0, 0.8333, 0.2386], ["N", 1.0, 0.3333, 0.2386], ["H", 0.3333, 1.0, 0.2607], ["H", 0.1667, 0.1667, 0.2607], ["H", 0.3333, 0.5, 0.2607], ["H", 0.5, 0.8333, 0.2607], ["H", 0.6667, 0.6667, 0.2607], ["H", 0.6667, 0.1667, 0.2607], ["H", 0.8333, 0.5, 0.2607], ["H", 0.0, 0.8333, 0.2607], ["H", 1.0, 0.3333, 0.2607], ["O", 0.5009, 0.5885, 0.7949], ["Al", 0.8094, 0.8563, 0.8889], ["O", 0.0245, 0.8033, 0.7891], ["O", 0.2769, 0.8682, 0.7799], ["O", 0.1693, 0.5428, 0.7954], ["Sn", 0.087, 0.9136, 0.9306], ["Sn", 0.1109, 0.6726, 0.7783], ["O", 0.3795, 0.5916, 0.7399], ["Al", 0.7718, 0.2202, 0.7157], ["O", 0.6181, 0.4051, 0.6826], ["O", 0.442, 0.8101, 0.9169], ["Al", 0.0345, 0.3622, 0.8089], ["Sn", 0.5513, 0.5709, 0.7538], ["Al", 0.4929, 0.7587, 0.7208], ["O", 0.4232, 0.1262, 0.7611], ["O", 0.9687, 0.4679, 0.9603], ["O", 0.4452, 0.3399, 0.8132], ["Al", 0.0727, 0.7266, 0.7045], ["Al", 0.2532, 0.2637, 0.8198], ["Al", 0.0213, 0.9892, 0.718], ["O", 0.7052, 0.478, 0.9125], ["Al", 0.7908, 0.4989, 0.6673], ["Al", 0.5103, 0.701, 0.6613], ["O", 0.6495, 0.1457, 0.688], ["O", 0.6664, 0.794, 0.8627], ["O", 0.8527, 0.0109, 0.9109], ["O", 0.4561, 0.9937, 0.961], ["O", 0.0939, 0.6534, 0.8649], ["O", 0.0453, 0.4736, 0.6445], ["O", 0.9427, 0.5556, 0.6903], ["O", 0.6351, 0.7821, 0.7452], ["Al", 0.0874, 0.2382, 0.7594], ["O", 0.5237, 0.8547, 0.6855], ["O", 0.2557, 0.2987, 0.746], ["O", 0.4152, 0.7626, 0.8206], ["O", 0.6117, 0.6864, 0.9133], ["O", 0.4904, 0.074, 0.8154], ["O", 0.9725, 0.9625, 0.9606], ["O", 0.2411, 0.7926, 0.6894], ["Al", 0.0092, 0.4608, 0.7172], ["Al", 0.0655, 0.4491, 0.929], ["Sn", 0.7611, 0.9708, 0.7624], ["Al", 0.4538, 0.1963, 0.7985], ["O", 0.3234, 0.3774, 0.6911], ["O", 0.3439, 0.5878, 0.8779], ["O", 0.8271, 0.6661, 0.6507], ["O", 0.4735, 0.0305, 0.6503], ["Al", 0.4155, 0.9448, 0.6903], ["O", 0.6703, 0.843, 0.6458], ["O", 0.179, 0.2438, 0.8573], ["Al", 0.7635, 0.9304, 0.8347], ["Al", 0.6843, 0.158, 0.8048], ["O", 0.9071, 0.4174, 0.9105], ["O", 0.7451, 0.0553, 0.7246], ["Al", 0.8379, 0.0036, 0.9486], ["O", 0.3681, 0.2171, 0.6484], ["O", 0.5158, 0.5748, 0.9615], ["O", 0.1593, 0.1222, 0.698], ["O", 0.6626, 0.3041, 0.9601], ["Al", 0.29, 0.2762, 0.9375], ["O", 0.0316, 0.9756, 0.6448], ["O", 0.3941, 0.911, 0.8655], ["O", 0.3457, 0.6716, 0.6464], ["Al", 0.8504, 0.6673, 0.7952], ["O", 0.1989, 0.3426, 0.9577], ["O", 0.9108, 0.9881, 0.8598], ["Al", 0.3496, 0.5987, 0.8068], ["Al", 0.204, 0.4184, 0.8635], ["O", 0.866, 0.1598, 0.9618], ["O", 0.5406, 0.648, 0.6964], ["O", 0.6729, 0.8627, 0.9608], ["O", 0.4473, 0.3875, 0.9187], ["Al", 0.6144, 0.5431, 0.9344], ["O", 0.2586, 0.9129, 0.9107], ["O", 0.5091, 0.5423, 0.6482], ["Al", 0.5642, 0.5142, 0.8234], ["O", 0.4364, 0.8862, 0.7302], ["O", 0.8654, 0.251, 0.7978], ["O", 0.296, 0.454, 0.8297], ["O", 0.726, 0.367, 0.8582], ["O", 0.8488, 0.1533, 0.6466], ["O", 0.3681, 0.7137, 0.965], ["O", 0.0836, 0.3784, 0.7415], ["Al", 0.4456, 0.9742, 0.7618], ["O", 0.1128, 0.2616, 0.7975], ["O", 0.9134, 0.5385, 0.7918], ["Sn", 0.035, 0.1429, 0.8876], ["Al", 0.3891, 0.0442, 0.8862], ["Al", 0.9191, 0.8419, 0.6676], ["Al", 0.2486, 0.4417, 0.7197], ["Al", 0.3163, 0.8185, 0.9431], ["O", 0.5344, 0.4997, 0.8623], ["O", 0.4152, 0.1123, 0.6984], ["O", 0.3568, 0.1828, 0.9597], ["O", 0.7142, 0.3406, 0.6446], ["O", 0.776, 0.5859, 0.9596], ["O", 0.1344, 0.2847, 0.647], ["O", 0.6172, 0.0233, 0.776], ["Sn", 0.2763, 0.7259, 0.8864], ["Al", 0.2313, 0.2257, 0.6673], ["O", 0.5115, 0.4081, 0.7295], ["O", 0.1743, 0.5233, 0.6954], ["O", 0.1632, 0.8307, 0.9605], ["O", 0.2503, 0.1078, 0.8038], ["O", 0.1104, 0.7297, 0.6424], ["Sn", 0.3351, 0.1883, 0.7277], ["Al", 0.486, 0.9307, 0.8326], ["O", 0.1087, 0.3494, 0.9007], ["O", 0.0704, 0.6354, 0.737], ["O", 0.9296, 0.8135, 0.9043], ["O", 0.0348, 0.3905, 0.8476], ["Al", 0.5268, 0.6398, 0.8784], ["Al", 0.8106, 0.4521, 0.9402], ["Al", 0.7687, 0.4238, 0.7681], ["O", 0.8214, 0.367, 0.7375], ["O", 0.7341, 0.5734, 0.7653], ["Al", 0.1783, 0.9656, 0.7799], ["O", 0.5242, 0.1628, 0.9098], ["O", 0.399, 0.1806, 0.8657], ["O", 0.6472, 0.2939, 0.7908], ["Al", 0.5079, 0.4771, 0.6865], ["O", 0.6745, 0.0264, 0.8339], ["O", 0.9284, 0.2987, 0.6952], ["Al", 0.514, 0.7311, 0.9426], ["Al", 0.5447, 0.2135, 0.6677], ["Sn", 0.5598, 0.3456, 0.8836], ["O", 0.8628, 0.9399, 0.6911], ["Sn", 0.731, 0.0053, 0.6772], ["Al", 0.1822, 0.6385, 0.6632], ["O", 0.1626, 0.1202, 0.9166], ["Al", 0.504, 0.1608, 0.9467], ["Sn", 0.9226, 0.4686, 0.8684], ["O", 0.1792, 0.6325, 0.9237], ["O", 0.7977, 0.9038, 0.7993], ["Al", 0.9969, 0.3118, 0.6605], ["O", 0.9655, 0.0627, 0.7487], ["O", 0.743, 0.6247, 0.8241], ["O", 0.9932, 0.8264, 0.7015], ["O", 0.1594, 0.9996, 0.7436]]}, "structure_after_r2scan": {"lattice_angstrom": [[9.567, 5.524, 0.0], [-9.567, 5.524, 0.0], [0.0, 0.0, 46.222]], "sites_fractional": [["Ga", 0.0087, 0.5051, 0.6062], ["Ga", 0.1606, 0.8236, 0.6082], ["Ga", 0.0052, 0.9981, 0.6065], ["Ga", 0.1632, 0.3293, 0.6063], ["Ga", 0.3348, 0.6665, 0.6056], ["Ga", 0.3372, 0.1707, 0.6086], ["Ga", 0.502, 0.5022, 0.6093], ["Ga", 0.6708, 0.8379, 0.6055], ["Ga", 0.4919, 0.0015, 0.6108], ["Ga", 0.6754, 0.3361, 0.6055], ["Ga", 0.8364, 0.6703, 0.6081], ["Ga", 0.8307, 0.1617, 0.6057], ["N", 0.1726, 0.665, 0.5909], ["N", 0.3274, 0.9985, 0.5948], ["N", 0.1708, 0.1675, 0.5932], ["N", 0.3332, 0.4965, 0.5939], ["N", 0.5015, 0.8389, 0.5941], ["N", 0.5059, 0.3377, 0.5941], ["N", 0.6681, 0.6678, 0.5938], ["N", 0.8381, 0.0003, 0.5926], ["N", 0.6628, 0.1615, 0.5937], ["N", 0.8407, 0.5061, 0.5936], ["N", 0.9993, 0.8298, 0.5924], ["N", 0.9971, 0.3296, 0.5926], ["Ga", 0.1674, 0.6668, 0.55], ["Ga", 0.3322, 0.9994, 0.5521], ["Ga", 0.1676, 0.1666, 0.5511], ["Ga", 0.3334, 0.4994, 0.5513], ["Ga", 0.4999, 0.8351, 0.5514], ["Ga", 0.5002, 0.3341, 0.5515], ["Ga", 0.6671, 0.6663, 0.5513], ["Ga", 0.8345, 0.0001, 0.5506], ["Ga", 0.6652, 0.1648, 0.5512], ["Ga", 0.8351, 0.5019, 0.5511], ["Ga", 1.0, 0.8323, 0.5509], ["Ga", 0.9998, 0.333, 0.5507], ["N", 0.0, 0.5, 0.537], ["N", 0.1667, 0.8333, 0.537], ["N", 0.0, 0.0, 0.537], ["N", 0.1667, 0.3333, 0.537], ["N", 0.3333, 0.6667, 0.537], ["N", 0.3333, 0.1667, 0.537], ["N", 0.5, 0.5, 0.537], ["N", 0.6667, 0.8333, 0.537], ["N", 0.5, 0.0, 0.537], ["N", 0.6667, 0.3333, 0.537], ["N", 0.8333, 0.6667, 0.537], ["N", 0.8333, 0.1667, 0.537], ["Ga", 0.0, 0.5, 0.4946], ["Ga", 0.1667, 0.8333, 0.4946], ["Ga", 0.0, 0.0, 0.4946], ["Ga", 0.1667, 0.3333, 0.4946], ["Ga", 0.3333, 0.6667, 0.4946], ["Ga", 0.3333, 0.1667, 0.4946], ["Ga", 0.5, 0.5, 0.4946], ["Ga", 0.6667, 0.8333, 0.4946], ["Ga", 0.5, 0.0, 0.4946], ["Ga", 0.6667, 0.3333, 0.4946], ["Ga", 0.8333, 0.6667, 0.4946], ["Ga", 0.8333, 0.1667, 0.4946], ["N", 0.1667, 0.6667, 0.4808], ["N", 0.3333, 1.0, 0.4808], ["N", 0.1667, 0.1667, 0.4808], ["N", 0.3333, 0.5, 0.4808], ["N", 0.5, 0.8333, 0.4808], ["N", 0.5, 0.3333, 0.4808], ["N", 0.6667, 0.6667, 0.4808], ["N", 0.8333, 1.0, 0.4808], ["N", 0.6667, 0.1667, 0.4808], ["N", 0.8333, 0.5, 0.4808], ["N", 0.0, 0.8333, 0.4808], ["N", 1.0, 0.3333, 0.4808], ["Ga", 0.1667, 0.6667, 0.4385], ["Ga", 0.3333, 1.0, 0.4385], ["Ga", 0.1667, 0.1667, 0.4385], ["Ga", 0.3333, 0.5, 0.4385], ["Ga", 0.5, 0.8333, 0.4385], ["Ga", 0.5, 0.3333, 0.4385], ["Ga", 0.6667, 0.6667, 0.4385], ["Ga", 0.8333, 1.0, 0.4385], ["Ga", 0.6667, 0.1667, 0.4385], ["Ga", 0.8333, 0.5, 0.4385], ["Ga", 0.0, 0.8333, 0.4385], ["Ga", 1.0, 0.3333, 0.4385], ["N", 0.0, 0.5, 0.4246], ["N", 0.1667, 0.8333, 0.4246], ["N", 0.0, 0.0, 0.4246], ["N", 0.1667, 0.3333, 0.4246], ["N", 0.3333, 0.6667, 0.4246], ["N", 0.3333, 0.1667, 0.4246], ["N", 0.5, 0.5, 0.4246], ["N", 0.6667, 0.8333, 0.4246], ["N", 0.5, 0.0, 0.4246], ["N", 0.6667, 0.3333, 0.4246], ["N", 0.8333, 0.6667, 0.4246], ["N", 0.8333, 0.1667, 0.4246], ["Ga", 0.0, 0.5, 0.3823], ["Ga", 0.1667, 0.8333, 0.3823], ["Ga", 0.0, 0.0, 0.3823], ["Ga", 0.1667, 0.3333, 0.3823], ["Ga", 0.3333, 0.6667, 0.3823], ["Ga", 0.3333, 0.1667, 0.3823], ["Ga", 0.5, 0.5, 0.3823], ["Ga", 0.6667, 0.8333, 0.3823], ["Ga", 0.5, 0.0, 0.3823], ["Ga", 0.6667, 0.3333, 0.3823], ["Ga", 0.8333, 0.6667, 0.3823], ["Ga", 0.8333, 0.1667, 0.3823], ["N", 0.1667, 0.6667, 0.3684], ["N", 0.3333, 1.0, 0.3684], ["N", 0.1667, 0.1667, 0.3684], ["N", 0.3333, 0.5, 0.3684], ["N", 0.5, 0.8333, 0.3684], ["N", 0.5, 0.3333, 0.3684], ["N", 0.6667, 0.6667, 0.3684], ["N", 0.8333, 1.0, 0.3684], ["N", 0.6667, 0.1667, 0.3684], ["N", 0.8333, 0.5, 0.3684], ["N", 0.0, 0.8333, 0.3684], ["N", 1.0, 0.3333, 0.3684], ["H", 0.3333, 1.0, 0.3463], ["H", 0.1667, 0.1667, 0.3463], ["H", 0.3333, 0.5, 0.3463], ["H", 0.5, 0.8333, 0.3463], ["H", 0.6667, 0.6667, 0.3463], ["H", 0.6667, 0.1667, 0.3463], ["H", 0.8333, 0.5, 0.3463], ["H", 0.0, 0.8333, 0.3463], ["H", 1.0, 0.3333, 0.3463], ["Ga", 0.9973, 0.4971, 0.9994], ["Ga", 0.162, 0.8329, 0.0009], ["Ga", 0.9973, 0.9951, 0.0008], ["Ga", 0.1678, 0.3333, 0.9975], ["Ga", 0.3333, 0.6685, 0.0025], ["Ga", 0.3338, 0.1683, 0.0004], ["Ga", 0.4991, 0.5117, 0.9994], ["Ga", 0.6665, 0.8372, 0.0014], ["Ga", 0.4956, 0.9965, 0.0004], ["Ga", 0.6666, 0.3324, 0.0004], ["Ga", 0.8232, 0.6566, 0.9977], ["Ga", 0.8368, 0.1703, 0.9997], ["N", 0.1629, 0.666, 0.0135], ["N", 0.3299, 0.0004, 0.0144], ["N", 0.1651, 0.1645, 0.0128], ["N", 0.3303, 0.4997, 0.0142], ["N", 0.5015, 0.8366, 0.0155], ["N", 0.5007, 0.3401, 0.0125], ["N", 0.6685, 0.671, 0.0141], ["N", 0.8349, 0.0012, 0.0145], ["N", 0.6649, 0.1644, 0.0134], ["N", 0.8319, 0.4975, 0.0139], ["N", 0.992, 0.8252, 0.0131], ["N", 0.0044, 0.3357, 0.0135], ["Ga", 0.1656, 0.6661, 0.0561], ["Ga", 0.3331, 0.0002, 0.0564], ["Ga", 0.1664, 0.1669, 0.0557], ["Ga", 0.3327, 0.4992, 0.0562], ["Ga", 0.5008, 0.8344, 0.057], ["Ga", 0.5005, 0.3349, 0.0556], ["Ga", 0.6675, 0.6673, 0.0561], ["Ga", 0.8335, 0.0003, 0.0563], ["Ga", 0.6667, 0.1661, 0.0559], ["Ga", 0.8335, 0.5001, 0.056], ["Ga", 0.9981, 0.8315, 0.0558], ["Ga", 0.0013, 0.3339, 0.0557], ["N", 0.0, 0.5, 0.07], ["N", 0.1667, 0.8333, 0.07], ["N", 0.0, 0.0, 0.07], ["N", 0.1667, 0.3333, 0.07], ["N", 0.3333, 0.6667, 0.07], ["N", 0.3333, 0.1667, 0.07], ["N", 0.5, 0.5, 0.07], ["N", 0.6667, 0.8333, 0.07], ["N", 0.5, 0.0, 0.07], ["N", 0.6667, 0.3333, 0.07], ["N", 0.8333, 0.6667, 0.07], ["N", 0.8333, 0.1667, 0.07], ["Ga", 0.0, 0.5, 0.1124], ["Ga", 0.1667, 0.8333, 0.1124], ["Ga", 0.0, 0.0, 0.1124], ["Ga", 0.1667, 0.3333, 0.1124], ["Ga", 0.3333, 0.6667, 0.1124], ["Ga", 0.3333, 0.1667, 0.1124], ["Ga", 0.5, 0.5, 0.1124], ["Ga", 0.6667, 0.8333, 0.1124], ["Ga", 0.5, 0.0, 0.1124], ["Ga", 0.6667, 0.3333, 0.1124], ["Ga", 0.8333, 0.6667, 0.1124], ["Ga", 0.8333, 0.1667, 0.1124], ["N", 0.1667, 0.6667, 0.1262], ["N", 0.3333, 1.0, 0.1262], ["N", 0.1667, 0.1667, 0.1262], ["N", 0.3333, 0.5, 0.1262], ["N", 0.5, 0.8333, 0.1262], ["N", 0.5, 0.3333, 0.1262], ["N", 0.6667, 0.6667, 0.1262], ["N", 0.8333, 1.0, 0.1262], ["N", 0.6667, 0.1667, 0.1262], ["N", 0.8333, 0.5, 0.1262], ["N", 0.0, 0.8333, 0.1262], ["N", 1.0, 0.3333, 0.1262], ["Ga", 0.1667, 0.6667, 0.1686], ["Ga", 0.3333, 1.0, 0.1686], ["Ga", 0.1667, 0.1667, 0.1686], ["Ga", 0.3333, 0.5, 0.1686], ["Ga", 0.5, 0.8333, 0.1686], ["Ga", 0.5, 0.3333, 0.1686], ["Ga", 0.6667, 0.6667, 0.1686], ["Ga", 0.8333, 1.0, 0.1686], ["Ga", 0.6667, 0.1667, 0.1686], ["Ga", 0.8333, 0.5, 0.1686], ["Ga", 0.0, 0.8333, 0.1686], ["Ga", 1.0, 0.3333, 0.1686], ["N", 0.0, 0.5, 0.1824], ["N", 0.1667, 0.8333, 0.1824], ["N", 0.0, 0.0, 0.1824], ["N", 0.1667, 0.3333, 0.1824], ["N", 0.3333, 0.6667, 0.1824], ["N", 0.3333, 0.1667, 0.1824], ["N", 0.5, 0.5, 0.1824], ["N", 0.6667, 0.8333, 0.1824], ["N", 0.5, 0.0, 0.1824], ["N", 0.6667, 0.3333, 0.1824], ["N", 0.8333, 0.6667, 0.1824], ["N", 0.8333, 0.1667, 0.1824], ["Ga", 0.0, 0.5, 0.2248], ["Ga", 0.1667, 0.8333, 0.2248], ["Ga", 0.0, 0.0, 0.2248], ["Ga", 0.1667, 0.3333, 0.2248], ["Ga", 0.3333, 0.6667, 0.2248], ["Ga", 0.3333, 0.1667, 0.2248], ["Ga", 0.5, 0.5, 0.2248], ["Ga", 0.6667, 0.8333, 0.2248], ["Ga", 0.5, 0.0, 0.2248], ["Ga", 0.6667, 0.3333, 0.2248], ["Ga", 0.8333, 0.6667, 0.2248], ["Ga", 0.8333, 0.1667, 0.2248], ["N", 0.1667, 0.6667, 0.2386], ["N", 0.3333, 1.0, 0.2386], ["N", 0.1667, 0.1667, 0.2386], ["N", 0.3333, 0.5, 0.2386], ["N", 0.5, 0.8333, 0.2386], ["N", 0.5, 0.3333, 0.2386], ["N", 0.6667, 0.6667, 0.2386], ["N", 0.8333, 1.0, 0.2386], ["N", 0.6667, 0.1667, 0.2386], ["N", 0.8333, 0.5, 0.2386], ["N", 0.0, 0.8333, 0.2386], ["N", 1.0, 0.3333, 0.2386], ["H", 0.3333, 1.0, 0.2607], ["H", 0.1667, 0.1667, 0.2607], ["H", 0.3333, 0.5, 0.2607], ["H", 0.5, 0.8333, 0.2607], ["H", 0.6667, 0.6667, 0.2607], ["H", 0.6667, 0.1667, 0.2607], ["H", 0.8333, 0.5, 0.2607], ["H", 0.0, 0.8333, 0.2607], ["H", 1.0, 0.3333, 0.2607], ["O", 0.4939, 0.5943, 0.7945], ["Al", 0.8101, 0.8661, 0.888], ["O", 0.0175, 0.8094, 0.7886], ["O", 0.2698, 0.8749, 0.7792], ["O", 0.1631, 0.5495, 0.7949], ["Sn", 0.0853, 0.9187, 0.9303], ["Sn", 0.1051, 0.6794, 0.7778], ["O", 0.3734, 0.5979, 0.7396], ["Al", 0.7656, 0.2258, 0.7155], ["O", 0.6123, 0.4092, 0.6827], ["O", 0.4387, 0.8146, 0.9166], ["Al", 0.028, 0.3691, 0.8084], ["Sn", 0.546, 0.5786, 0.7534], ["Al", 0.4875, 0.7656, 0.7208], ["O", 0.4173, 0.1331, 0.7607], ["O", 0.9651, 0.4727, 0.9597], ["O", 0.4389, 0.3472, 0.8127], ["Al", 0.0678, 0.7315, 0.7039], ["Al", 0.2475, 0.271, 0.8195], ["Al", 0.015, 0.9939, 0.7177], ["O", 0.7017, 0.4855, 0.9121], ["Al", 0.7844, 0.5021, 0.6673], ["Al", 0.5072, 0.7058, 0.6614], ["O", 0.6438, 0.1502, 0.6878], ["O", 0.6637, 0.8027, 0.8628], ["O", 0.8516, 0.0169, 0.9108], ["O", 0.4571, 0.9973, 0.9607], ["O", 0.0905, 0.6617, 0.8644], ["O", 0.0428, 0.4769, 0.6442], ["O", 0.9373, 0.5598, 0.6902], ["O", 0.6306, 0.7899, 0.7451], ["Al", 0.0815, 0.2437, 0.7593], ["O", 0.519, 0.8594, 0.6855], ["O", 0.2486, 0.3037, 0.7453], ["O", 0.4096, 0.7702, 0.8199], ["O", 0.6052, 0.6896, 0.9133], ["O", 0.4833, 0.0806, 0.8149], ["O", 0.9706, 0.9648, 0.9602], ["O", 0.2368, 0.7968, 0.6893], ["Al", 0.0035, 0.4661, 0.7169], ["Al", 0.0586, 0.4584, 0.9279], ["Sn", 0.7556, 0.9789, 0.7624], ["Al", 0.4477, 0.2037, 0.7981], ["O", 0.3183, 0.3831, 0.6909], ["O", 0.3392, 0.5958, 0.8771], ["O", 0.8221, 0.6688, 0.6507], ["O", 0.4691, 0.0346, 0.65], ["Al", 0.4106, 0.9499, 0.69], ["O", 0.6669, 0.8481, 0.646], ["O", 0.1745, 0.252, 0.8573], ["Al", 0.7583, 0.9401, 0.8348], ["Al", 0.6779, 0.1657, 0.8044], ["O", 0.902, 0.4274, 0.9095], ["O", 0.7416, 0.0623, 0.7246], ["Al", 0.8354, 0.0061, 0.9486], ["O", 0.364, 0.2213, 0.6482], ["O", 0.5129, 0.5785, 0.9616], ["O", 0.1538, 0.1269, 0.6976], ["O", 0.6606, 0.3091, 0.9597], ["Al", 0.2899, 0.2771, 0.9377], ["O", 0.0199, 0.976, 0.6447], ["O", 0.3903, 0.9184, 0.8651], ["O", 0.3432, 0.6756, 0.6463], ["Al", 0.8443, 0.673, 0.7948], ["O", 0.1993, 0.3401, 0.9583], ["O", 0.9072, 0.0002, 0.8594], ["Al", 0.3433, 0.6055, 0.8064], ["Al", 0.1985, 0.4264, 0.863], ["O", 0.8637, 0.1623, 0.9615], ["O", 0.5372, 0.6534, 0.6967], ["O", 0.6704, 0.8656, 0.9606], ["O", 0.4444, 0.3917, 0.9186], ["Al", 0.6114, 0.5489, 0.9345], ["O", 0.2567, 0.9197, 0.9103], ["O", 0.5059, 0.5474, 0.6482], ["Al", 0.5575, 0.5211, 0.8231], ["O", 0.4318, 0.8929, 0.7302], ["O", 0.8589, 0.2574, 0.7972], ["O", 0.2896, 0.4607, 0.8292], ["O", 0.7208, 0.3765, 0.8576], ["O", 0.8445, 0.1574, 0.6466], ["O", 0.3636, 0.716, 0.9646], ["O", 0.0769, 0.3833, 0.7412], ["Al", 0.4396, 0.9815, 0.7616], ["O", 0.1067, 0.2684, 0.7972], ["O", 0.9078, 0.545, 0.7911], ["Sn", 0.0329, 0.1521, 0.8879], ["Al", 0.3867, 0.0519, 0.8859], ["Al", 0.9098, 0.8444, 0.6677], ["Al", 0.2425, 0.4465, 0.7196], ["Al", 0.315, 0.8243, 0.9431], ["O", 0.5289, 0.5072, 0.8621], ["O", 0.4089, 0.1167, 0.6982], ["O", 0.3555, 0.1827, 0.9593], ["O", 0.7067, 0.3442, 0.6446], ["O", 0.7751, 0.5926, 0.9592], ["O", 0.1297, 0.2872, 0.6468], ["O", 0.611, 0.0311, 0.7757], ["Sn", 0.2728, 0.7347, 0.886], ["Al", 0.2281, 0.2313, 0.6672], ["O", 0.5051, 0.4149, 0.7293], ["O", 0.1686, 0.5268, 0.6951], ["O", 0.1629, 0.837, 0.9602], ["O", 0.2439, 0.1152, 0.8034], ["O", 0.1097, 0.734, 0.6423], ["Sn", 0.3284, 0.193, 0.7275], ["Al", 0.4799, 0.9381, 0.832], ["O", 0.1021, 0.3578, 0.9003], ["O", 0.0666, 0.6408, 0.7365], ["O", 0.9307, 0.8224, 0.903], ["O", 0.029, 0.3988, 0.8471], ["Al", 0.5226, 0.6478, 0.8783], ["Al", 0.8063, 0.4583, 0.9399], ["Al", 0.7626, 0.4303, 0.7677], ["O", 0.8151, 0.3728, 0.7372], ["O", 0.7294, 0.5806, 0.7645], ["Al", 0.171, 0.9718, 0.7798], ["O", 0.5223, 0.1684, 0.9094], ["O", 0.3961, 0.1879, 0.8655], ["O", 0.6411, 0.3015, 0.7904], ["Al", 0.503, 0.482, 0.6866], ["O", 0.6679, 0.0343, 0.8336], ["O", 0.922, 0.3036, 0.6949], ["Al", 0.5105, 0.7352, 0.9425], ["Al", 0.5386, 0.2174, 0.6676], ["Sn", 0.5552, 0.3532, 0.8835], ["O", 0.8571, 0.945, 0.6914], ["Sn", 0.7264, 0.011, 0.6774], ["Al", 0.1795, 0.6424, 0.6629], ["O", 0.1614, 0.1255, 0.916], ["Al", 0.5036, 0.1638, 0.9464], ["Sn", 0.9175, 0.4781, 0.8676], ["O", 0.1749, 0.6402, 0.9229], ["O", 0.7913, 0.9126, 0.7993], ["Al", 0.9932, 0.3156, 0.6604], ["O", 0.9601, 0.0679, 0.7487], ["O", 0.736, 0.63, 0.8234], ["O", 0.9875, 0.8308, 0.7012], ["O", 0.1533, 0.0048, 0.7434]]}, "definitions": "The barrier for holes is the channel's valence edge less the insulator's, and that for electrons is the insulator's conduction edge less the channel's. By our own rule, the glass's valence edge passes over one filled level for every 20 anions, which in oxides usually puts it 0.2 to 0.7 eV under the highest, and with nitrogen can put it further. Its conduction edge passes over up to as many empty levels that are spread over fewer than ten atoms.", "run_times": ["r²SCAN and HSE06 on the channel's crystal (4 atoms): 11 s on 16 vCPUs (Intel Xeon).", "melt, quench and vibrations of the glass with PET-MAD, 6 runs (117 atoms): 1,785 to 2,084 s each on 4 vCPUs (AMD EPYC, Intel Xeon).", "r²SCAN relaxation of the glass in the DFT code, 6 runs (117 atoms): 78 to 272 s each on 16 vCPUs (AMD EPYC).", "levels of the glass in the DFT code, once with HSE06 and twice with dielectric-dependent PBE0, 6 runs (117 atoms): 164 to 583 s each on 16 vCPUs (AMD EPYC, Intel Xeon).", "melt and quench of the insulator on the channel with PET-MAD, 10 runs (307 atoms): 689 to 3,049 s each on 16 vCPUs (AMD EPYC, Intel Xeon).", "r²SCAN relaxation of the stack in the DFT code, 10 runs (397 atoms): 289 to 475 s each on 16 vCPUs (AMD EPYC, Intel Xeon)."]}